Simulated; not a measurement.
{"formula": "Er2YbS4", "space_group": "Pnma", "property": "magnetic moments under pressure", "method": {"name": "r²SCAN, from cells of slightly less and more volume with the shape and atoms relaxed, at 0 K", "program": "our DFT code", "known_error": "In our tests of r²SCAN on three strongly magnetic metals, the net moment's fall with pressure was within 12% of the measured one in two of them, but three times too small in YFe₂, and in 29 crystals whose d ln m/d ln V was 1 or more, another meta-GGA found no magnetic order in half, and typically differed by a factor of two in the rest; none of those tests used our PAW files with 4f in the core."}, "notes": ["The values leave out spin–orbit coupling.", "The remaining notes are on the crystal's structure and ground state.", "Er is calculated as trivalent, with its 4f electrons held in the core, so their moment and levels are left out. Its PAW file is pslibrary's, regenerated with an added f projector that was set by agreement with VASP.", "r²SCAN binds trivalent Yb too weakly, by about 0.6 eV for each Yb atom beyond its usual error, and divalent YbCl₂ by 0.4, in our tests against measurement.", "The ground state's values with spin–orbit coupling are our DFT code's without it, plus the changes that VASP finds in r²SCAN, since our DFT code can't add it with our PAW files that hold 4f electrons in the core."], "caution": "The crystal's structure or ground state is in some doubt; see the notes after the results.", "values": {"log_moment_slope_with_log_volume": null, "hydrostatic_bulk_modulus_GPa": 72.5}, "structure": {"cell": {"a": 12.796, "b": 3.832, "c": 12.935}, "sites": [["Er", "4c", 0.1086, 0.25, 0.0814], ["Er", "4c", 0.1462, 0.25, 0.702], ["Yb", "4c", 0.3695, 0.25, 0.9167], ["S", "4c", 0.0331, 0.25, 0.8813], ["S", "4c", 0.2165, 0.25, 0.2637], ["S", "4c", 0.2548, 0.25, 0.5233], ["S", "4c", 0.472, 0.25, 0.1157]], "relaxed_in": "r²SCAN", "starting_structure": "a calculated one from the Materials Project"}, "ground_state": {"method": "r²SCAN", "program": "our DFT code", "energy_above_hull_meV_per_atom": 0, "magnetic_order_without_the_4f_moments_of_Er": "ferromagnetic", "kind_of_order_is_decided_in_this_method": false}, "notes_on_the_results": {"notes": ["With 2% less and more volume (steps of 0.02 in ln V), and the shape and atoms relaxed, in the same magnetic order, the pressure changes by +1.51 and −1.39 GPa, which is a bulk modulus of 72.5 GPa. Each 1% of volume changes a by 0.33%, b by 0.31% and c by 0.36%.", "The moments are too weak for a slope, at 0.012 μB per atom. From the squeezed cell to the stretched one, the integral of the spin density's size is 0.013, 0.012 and 0.011 μB per atom.", "The remaining notes are on the crystal's structure and ground state.", "The magnetic order is undecided, since no order with opposed spins was tried. DFT often gives a metal weak moments, outside its 4f shells, that the real one lacks, so this one's may not be real. In the real crystal, ordered 4f spins can induce such weak moments, and set their order.", "r²SCAN puts ytterbium's filled 4f states too high, which often closes a gap, and then makes its magnetic order unreliable. In that functional the crystal's electrons nearly fill whole bands, so the real one may well be a semiconductor.", "Spin–orbit coupling takes the ground state's density of states at the Fermi level from 0.35 to 0.74 per eV per atom. So large a change may come from a sharp peak, and is then unreliable.", "Its moment on Yb probably comes from its 4f states lying too high, since divalent Yb has none."]}, "run_times": {"this_property": ["Our DFT code, r²SCAN relaxation in a fixed cell, 6 runs (28 atoms, 144 k-points, spin-polarised): from 4.9 min (3 steps) to 9.9 min (5 steps) on 16 vCPUs (AMD EPYC), summing to 42 min."]}}